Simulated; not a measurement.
{"formula": "K3LuSi3O9", "space_group": "Pmn2_1", "property": "refractive index and optical absorption", "method": {"name": "r²SCAN by independent particles, moved to HSE06's gap, without excitons, local fields, phonons or spin–orbit coupling", "program": "dft", "known_error": "In our tests on 54 crystals with direct gaps over 1.2 eV, it missed the refractive index measured below the gap by 3% on average, while Abbe numbers were about a quarter too high, and absorption near the edge was often only half the measured."}, "notes": ["r²SCAN puts lutetium's filled 4f level too high, so it may form the valence top here or mix into it, where a real crystal's doesn't.", "The remaining notes are on the crystal's structure and ground state.", "The gap in r²SCAN is typically 20 to 30% too narrow, by our tests."], "caution": "The crystal's structure or ground state is in some doubt; see the notes after the results.", "values": {"refractive_index_at_long_wavelengths": 1.57, "electronic_permittivity": 2.46, "refractive_index_at_589_nm": 1.58, "refractive_index_at_589_nm_by_polarisation": {"along a": 1.57, "along b": 1.59, "along c": 1.58}, "birefringence_at_long_wavelengths": 0.013, "birefringence_at_589_nm": 0.013, "abbe_number": 64, "onset_of_direct_absorption_at_1_per_μm_eV": 5.74, "onset_above_band_gap_eV": 0.21, "onset_of_direct_absorption_at_10_per_μm_eV": 7.84, "direct_absorption_at_589_nm_per_μm": 0, "efficiency_of_an_ideal_solar_cell_0.5_μm_thick_by_direct_absorption_percent": 0.0}, "structure": {"cell": {"a": 13.76, "b": 5.778, "c": 12.78}, "sites": [["K", "2a", 0, 0.1629, -0.0444], ["K", "2a", 0, 0.175, 0.2113], ["K", "2a", 0, 0.7452, 0.7491], ["K", "2a", 0, 0.8414, 0.5], ["K", "4b", 0.214, 0.6573, 0.2734], ["Lu", "4b", 0.2375, 0.1607, 0.1099], ["Si", "4b", 0.1105, 0.664, 0.0181], ["Si", "4b", 0.1155, 0.3267, 0.5896], ["Si", "4b", 0.2168, 0.1609, 0.3966], ["O", "2a", 0, 0.3872, 0.6012], ["O", "2a", 0, 0.6763, -0.0371], ["O", "4b", 0.1252, 0.8819, 0.0942], ["O", "4b", 0.122, 0.4145, 0.0714], ["O", "4b", 0.1666, 0.5512, 0.6376], ["O", "4b", 0.1407, 0.0851, 0.6456], ["O", "4b", 0.1318, 0.3079, 0.4612], ["O", "4b", 0.1802, 0.6934, 0.913], ["O", "4b", 0.1884, 0.1664, 0.2753], ["O", "4b", 0.2231, 0.9059, 0.4458]], "relaxed_in": "r²SCAN", "starting_structure": "a measured one from the Crystallography Open Database"}, "ground_state": {"method": "r²SCAN", "program": "dft", "energy_above_hull_meV_per_atom": 2, "magnetic_order": "none"}, "notes_on_the_results": {"notes": ["Every transition is moved up by 1.01 eV, which makes the least direct gap 5.52 eV, as in HSE06. That is also its band gap.", "The transition across r²SCAN's least direct gap, at Γ, is weak: its Kane energy 2|p|²/m is 0.09 eV, as a mean over polarisations (0.00 along a, 0.00 along b and 0.27 along c). That is summed over the 2 transitions within about 0.03 eV of the lowest. The first transition at that point whose mean Kane energy is 1 eV or more lies 1.88 eV higher.", "Some polarisation reaches 1 per μm at 5.71 eV, and at 5.93 eV all of them do, a spread of 0.22 eV. By axis, it is first reached at 5.71 eV along a, 5.93 eV along b and 5.77 eV along c.", "Up to 13 eV, the mean ε₂, smoothed by 0.1 eV, has peaks of 2.6 at 9.3 eV and 2.2 at 10.7 eV.", "The onsets share the error of HSE06's gap. In our tests on crystals other than halides to which it gave 4 to 6 eV, HSE06 missed 14 measured band gaps by 0.4 eV on average, nearly always too narrow, and 28 edges of absorption by as much, either way.", "The remaining notes are on the crystal's structure and ground state.", "The crystal's relaxation moved far from the starting structure."]}, "run_times": {"this_property": ["HSE06 single point with band energies (64 atoms, 6 k-points, bands at 6 k-points): 55 s on 32 vCPUs (AMD EPYC).", "r²SCAN single point with independent-particle optics (64 atoms, 20 k-points, 463 bands, k·p interpolation between the k-points): 2.0 min on 16 vCPUs (AMD EPYC).", "r²SCAN single point with independent-particle optics (64 atoms, 20 k-points, 1 k-point for the optics, 147 empty bands): 91 s on 16 vCPUs (Intel Xeon).", "Together these used 86 vCPU-minutes."]}}